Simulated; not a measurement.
{"series": "Capture at the (+2/+1) level of defects on a site of O in α-quartz SiO₂", "what_changes": "the atom that is put in", "about": "These values are gathered from the members' own records, and the series may have further members that aren't given here. A pair of members is compared in the methods that have both. The methods disagree on it if two put it in opposite orders, each by more than any stated margin, and it's otherwise too close to tell if one is within that margin. Signs are counted likewise. A percentage is null where the mean size is within the margin. Agreement between methods doesn't show that they're right.", "quantities": [{"quantity": "the level above the valence band, in eV", "methods_and_checks": ["DFT, in supercells of 120 to 224 sites, with the screened hybrid HSE06, r²SCAN with 1/ε∞ of exact exchange (DD-r²SCAN), the middle-range hybrid HISS and plain r²SCAN. Each has its own band edges and its own curves, along the line between the two charges' minima. A small v is a vacancy. HSE06's levels passed their lab check, missing 55 measured ones, mostly in Si, Ge and GaN, by 0.13 eV on average (10% of the gap), while HISS's and r²SCAN's failed it. HSE06's differences within a host missed by 0.14 eV, nearly their own mean size, its only three in oxides were about 0.4 eV too shallow, and no gate oxide or silicon nitride was checked."], "members": [{"member": "v_O", "note": "+1 is never the stable charge. Its own record has further notes.", "HSE06": 3.29, "DD-r²SCAN": 4.93, "HISS": 4.01, "r²SCAN": 2.34}, {"member": "C_O", "note": "+1 is never the stable charge. Its own record has further notes.", "HSE06": 2.25, "DD-r²SCAN": 3.72, "HISS": 2.83, "r²SCAN": 1.34}, {"member": "S_O", "note": "Its own record has further notes. In S_O(+2), S has left its site. It's outside the gap in r²SCAN. The search for starts, in HSE06 or r²SCAN, met a state well under its own lowest S_O(+2), at this charge or another, in which the host had rearranged further or another defect had formed. That state wasn't taken as a start."}]}, {"quantity": "the mean of the two charges' relaxation energies, in eV", "methods_and_checks": ["DFT, in supercells of 120 to 224 sites, with the screened hybrid HSE06, r²SCAN with 1/ε∞ of exact exchange (DD-r²SCAN), the middle-range hybrid HISS and plain r²SCAN. Each has its own band edges and its own curves, along the line between the two charges' minima. A small v is a vacancy. These missed their lab check: 20 in HSE06, mostly in GaN, were too large by 0.17 eV on average (53% of their mean), as an offset and not a factor, though changes within a host were good to 28%."], "members": [{"member": "v_O", "note": "+1 is never the stable charge. Its own record has further notes.", "HSE06": 2.55, "DD-r²SCAN": 2.74, "HISS": 2.74, "r²SCAN": 2.46}, {"member": "C_O", "note": "+1 is never the stable charge. Its own record has further notes.", "HSE06": 1.54, "DD-r²SCAN": 1.66, "HISS": 1.63, "r²SCAN": 1.47}, {"member": "S_O", "note": "Its own record has further notes. In S_O(+2), S has left its site. HSE06's rests on an extended curve. In r²SCAN the relaxation energy of S_O(+2) is from a calculated point that the curves leave out, where the carrier has partly spread."}]}, {"quantity": "the classical barrier to capturing a hole, in eV, where the level is in the gap and the curves give one under 2.5", "methods_and_checks": ["DFT, in supercells of 120 to 224 sites, with the screened hybrid HSE06, r²SCAN with 1/ε∞ of exact exchange (DD-r²SCAN), the middle-range hybrid HISS and plain r²SCAN. Each has its own band edges and its own curves, along the line between the two charges' minima. A small v is a vacancy. These missed their lab check: half of 16 in HSE06 were 0.12 to 2.3 eV where the measured activation energy is under 0.09, so a high one doesn't show that the real capture is slow."], "members": [{"member": "v_O", "note": "+1 is never the stable charge. Its own record has further notes.", "r²SCAN": 0.0}, {"member": "C_O", "note": "+1 is never the stable charge. Its own record has further notes.", "HSE06": 0.09, "r²SCAN": 0.0}, {"member": "S_O", "note": "Its own record has further notes. In S_O(+2), S has left its site."}]}]}